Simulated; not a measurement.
{"material": "A free film of monoclinic (P2₁/c) HfO2 with (110) faces, 8 layers of cations thick, at its crystal's own lattice, with 1 × (H2O taken up) on each face of the cell", "series": ["A free film of monoclinic (P2₁/c) HfO2 with (110) faces, 8 layers of cations thick, at its crystal's own lattice, with both faces ended alike. What changes is the ending.", "A free film of HfO2 with faces that come from the fluorite cube's {110}, 8 layers of cations thick, at its crystal's own lattice, with 1 × (H2O taken up) on each face of the cell. What changes is the phase and its face.", "A free film of a compound in the phase monoclinic (P2₁/c) with (110) faces, 8 layers of cations thick, at its crystal's own lattice, with 1 × (H2O taken up) on each face of the cell. What changes is the compound.", "A free film of monoclinic (P2₁/c) HfO2 with (110) faces, 8 layers of cations thick, at its crystal's own lattice, with n × (H2O taken up) on each face of the cell. What changes is the number n."], "method": "Plane-wave PAW DFT in VASP 6.6.1, with static nuclei and a 600 eV cutoff, on a neutral periodic film of Hf16O34H4 with 14 Å of vacuum and a dipole correction. It was cut from the crystal's r²SCAN+rVV10 structure (indexed on a cell of 5.087, 5.183 and 5.249 Å at 90.0°, 99.3° and 90.0°), with a face of 5.249 × 7.262 Å at 96.5°. Energies are on a 2×1 k-mesh that is shifted off Γ. Levels are on a 2×2 one with Γ, which can miss a band's edge, and so are HSE06's energies, as differences from r²SCAN+rVV10's. One-shot HSE06 is HSE06's energy and levels on r²SCAN+rVV10's orbitals, without self-consistency. There is no vibrational energy, substrate or electrode. The learned potential PET-MAD, with an electrostatic term of ours, relaxed 620 arrangements of a face on 2 cuts of the crystal, with the inside held, and then 63 whole films. With its steps, r²SCAN+rVV10 relaxed 3 structures, and this is the lowest that keeps the phase. The others ended +0.00 and +0.17 eV from it. No larger cell was searched, and no other phase unless the film fell into it. Every atom was free, with no symmetry. The other functionals' values are single points on that structure and on its crystal's. By our own marks, a film keeps its phase if at most a twentieth of its middle layers' bonds break, as few are new, and as vectors they lie within 0.42 Å of the crystal's on average. A bond that moves by over 1.2 Å counts as broken.", "known_errors": ["r²SCAN+rVV10's adsorption energies of water, with no vibrations, against 10 heats measured on oxides' powders: 39% off on average (our mark is 25%), and 10 are too large in size; the changes between them are 59% off (mark 50%), and 26 of 33 go the right way. This missed our marks.", "r²SCAN+rVV10's adsorption energies of water and ammonia, with no vibrations, against 6 from thermal desorption off single faces of TiO2 and MgO: 24% off on average (our mark is 25%), and 5 are too large in size; the changes between them are 40% off (mark 50%), and 6 of 6 go the right way. This met our marks.", "r²SCAN+rVV10's surface energies with water, against 7 measured on powders: 62% off on average (our mark is 25%), and 0 are too large in size; the changes between them are 92% off (mark 50%), and 13 of 17 go the right way. This missed our marks.", "The crystals' ionisation energies in HSE06, one-shot or self-consistent, against 9 from photoemission on oxides and GaN: 7% off on average (our mark is 10%), and 3 are too large in size; the changes between them are 71% off (mark 50%), and 24 of 27 go the right way. This missed our marks.", "A search with twice the effort, from another seed, found a lower form, by over 0.02 J/m², in 3 of 34 films with an ending or moved ions that keep their phase. The largest gain was 0.09 J/m², or 8% of their mean surface energy.", "The records give the forms so found, but a film with no such start may have missed as much.", "With hydrogen on the faces, the levels depend on which of several nearly tied arrangements is lowest. In 33 of our first 94 watered films with several forms, those within 0.1 eV of each other differed by over 0.5 eV in the vacuum's step, and by up to 1.9 eV, or 30% of an ionisation energy.", "In PBEsol, Quantum ESPRESSO's energies for each area differ from VASP's by 1.1% on average, in 82 of our bare films.", "On average over the 348 of our bare HfO2 films that had both, one-shot HSE06 differs from self-consistent HSE06 by 0.3% in the energy for each area, +0.05 eV (+0.6%) in the ionisation energy and +0.13 eV (+2.5%) in the gap.", "Another code, our DFT code, with its own PAW files, puts the polar, antipolar and tetragonal crystals' r²SCAN+rVV10 energies over the monoclinic's within 2.1 meV per cation of VASP's, and within 3.5%."], "thickness_at_the_crystal's_density_nm": 1.44, "r²SCAN+rVV10_phase": "Of the 78 bonds that its middle has as cut, it has broken 0, and it has made 0 new. As vectors they lie 0.06 Å from the crystal's. The coordination there is 6.7. So it keeps its phase.", "energies": {"about": "The film's energy over that of its crystal and the gases, for the area of its two faces, so it's their mean. The cell takes up 2 H2O, as free molecules at 0 K.", "surface_energy_J_per_m2": {"r²SCAN+rVV10": 0.999, "r²SCAN": 0.819, "PBEsol": 0.724, "LDA": 0.759, "one-shot HSE06": 0.741, "spread_as_percent_of_the_main_value": 28}, "the_compound's_usual_phase": "monoclinic (P2₁/c)", "the_film's_energy_over_that_phase's_crystal_and_the_gases_meV_per_cation": {"r²SCAN+rVV10": 295.3, "r²SCAN": 242.1, "PBEsol": 214.0, "LDA": 224.2, "one-shot HSE06": 219.0}, "coverage": "2.64 × (H2O taken up) per nm²", "energy_of_the_change_from_the_bare_film_eV": {"for": "each (H2O taken up)", "r²SCAN+rVV10": -2.13, "r²SCAN": -1.993, "PBEsol": -1.904, "LDA": -2.27, "one-shot HSE06": -1.831, "methods_agree_on_the_sign": "yes"}}, "r²SCAN+rVV10_stress": {"about": "The film's stress beyond its crystal's, as the mean of its two faces. It's positive where a face would shrink, and x is along the cell's first axis.", "surface_stress_N_per_m": {"xx": -1.95, "yy": 0.46, "xy": -0.25}}, "levels_eV": {"the_top's_vacuum_over_the_bottom's": {"r²SCAN+rVV10": -0.01, "r²SCAN": -0.01, "PBEsol": -0.01, "LDA": -0.01}, "about_the_edges": "Against the vacuum beside each face. The film's own edges are its last filled and first empty levels, wherever in the film they lie. The crystal's edges are those of the bulk, placed by the mean potential at the middle layers' cations, so they leave out surface states and confinement.", "the_film's_own_edges": {"r²SCAN+rVV10": {"top": {"ionisation_energy": 6.81, "electron_affinity": 2.22}, "bottom": {"ionisation_energy": 6.82, "electron_affinity": 2.24}, "gap": 4.58}, "one-shot HSE06": {"top": {"ionisation_energy": 7.58, "electron_affinity": 1.76}, "bottom": {"ionisation_energy": 7.6, "electron_affinity": 1.77}, "gap": 5.82}}, "the_crystal's_edges": {"r²SCAN+rVV10": {"top": {"ionisation_energy": 6.91, "electron_affinity": 2.36}, "bottom": {"ionisation_energy": 6.93, "electron_affinity": 2.37}, "gap": 4.56}, "one-shot HSE06": {"top": {"ionisation_energy": 7.65, "electron_affinity": 1.9}, "bottom": {"ionisation_energy": 7.66, "electron_affinity": 1.91}, "gap": 5.75}}, "change_in_the_crystal's_ionisation_energy_from_the_bare_film_as_the_faces'_mean": {"r²SCAN+rVV10": 0.73, "one-shot HSE06": 0.73, "methods_agree_on_the_sign": "yes"}}, "r²SCAN+rVV10_structure": {"about": "Coordinations are Hoppe's effective ones, with their weighted bond lengths. An anion's charge is Bader's, with its hydrogens'. A face's anions are those down to 1.2 Å under its outer layer of cations.", "space_group_within_0.05_A": "P-1", "its_cut_leaves_two_like_faces": true, "the_crystal": {"coordination": 6.8, "bond_A": 2.125, "bader_charge_e": 2.65, "anions": ["4 O on 3 cations at 2.08 Å, -1.30 e", "4 O on 4 cations at 2.19 Å, -1.35 e"]}, "layers_of_cations_from_the_top": {"coordination": [5.9, 6.7, 6.7, 6.7, 6.7, 6.7, 6.7, 5.9], "bond_A": [2.082, 2.126, 2.119, 2.124, 2.124, 2.119, 2.126, 2.081], "bader_charge_e": [2.61, 2.65, 2.65, 2.65, 2.65, 2.65, 2.65, 2.61]}, "spacings_between_them_A": [1.336, 2.199, 1.457, 2.142, 1.457, 2.2, 1.336], "their_changes_from_the_crystal's_percent": [-11.1, 4.6, -3.1, 1.9, -3.1, 4.7, -11.2], "each_face's_anions_and_any_foreign_ones_inside": {"top": ["4 O on 3 cations at 2.09 Å, -1.30 e", "1 OH on 1 cation at 2.04 Å, -0.68 e", "1 OH on 2 cations at 2.12 Å, -0.67 e"], "bottom": ["4 O on 3 cations at 2.09 Å, -1.30 e", "1 OH on 1 cation at 2.04 Å, -0.68 e", "1 OH on 2 cations at 2.12 Å, -0.67 e"]}, "cell_A": [[5.249, 0.0, 0.0], [-0.822, 7.215, 0.0], [0.0, 0.0, 30.5]], "fractional_positions": {"H": "0.3989 0.2985 0.7702; 0.4621 0.0373 0.7291; 0.5855 0.7785 0.2705; 0.6454 0.5175 0.2298", "O": "0.2889 0.2043 0.7551; 0.8996 0.5366 0.7104; 0.3785 0.5369 0.7103; 0.4981 0.9335 0.7099; 0.0215 0.0063 0.6937; 0.7456 0.2503 0.6679; 0.2679 0.3279 0.6458; 0.9004 0.7347 0.6409; 0.4045 0.7461 0.6398; 0.4762 0.0429 0.5953; 0.9754 0.0520 0.5947; 0.6191 0.4419 0.5910; 0.1346 0.5321 0.5701; 0.8300 0.7697 0.5478; 0.3439 0.8607 0.5270; 0.9882 0.2491 0.5242; 0.4895 0.2579 0.5218; 0.5578 0.5581 0.4777; 0.0591 0.5669 0.4754; 0.7034 0.9553 0.4725; 0.2174 0.0463 0.4517; 0.9128 0.2838 0.4294; 0.4283 0.3740 0.4085; 0.0719 0.7640 0.4049; 0.5712 0.7732 0.4042; 0.6429 0.0700 0.3598; 0.1470 0.0813 0.3586; 0.7793 0.4882 0.3537; 0.3014 0.5656 0.3316; 0.0261 0.8098 0.3057; 0.5493 0.8825 0.2897; 0.6687 0.2790 0.2892; 0.1475 0.2796 0.2891; 0.7564 0.6119 0.2447", "Hf": "0.0957 0.3022 0.7037; 0.1663 0.7535 0.6935; 0.6206 0.5028 0.6590; 0.7094 0.9810 0.6506; 0.1701 0.8082 0.5854; 0.2626 0.2801 0.5800; 0.7058 0.0223 0.5378; 0.7924 0.4937 0.5320; 0.2549 0.3223 0.4676; 0.3415 0.7937 0.4617; 0.7847 0.5358 0.4196; 0.8773 0.0078 0.4142; 0.3380 0.8350 0.3490; 0.4266 0.3132 0.3405; 0.8810 0.0625 0.3061; 0.9514 0.5139 0.2958"}}, "run_times": ["a crystal's r²SCAN+rVV10 relaxation in VASP, with steps from PET-MAD (12 atoms): 473 s on 16 vCPUs (AMD EPYC).", "a search of the faces with the learned potential PET-MAD, 7 runs (48 to 54 atoms): 143 to 631 s each on 16 vCPUs (AMD EPYC, Intel Xeon).", "a film's r²SCAN+rVV10 relaxation in VASP, with steps from PET-MAD, 4 runs (48 to 54 atoms): 468 to 1,661 s each on 16 vCPUs (AMD EPYC).", "relaxations with the learned potential PET-MAD, 4 runs (48 to 54 atoms): 19 to 38 s each on 8 vCPUs (AMD EPYC).", "a film's single points in VASP, in r²SCAN+rVV10, r²SCAN, PBEsol and the LDA, with Bader's charges by critic2, 2 runs (48 to 54 atoms): 746 to 893 s each on 16 vCPUs (AMD EPYC).", "a film's one-shot HSE06 single point in VASP, after one in r²SCAN+rVV10, 2 runs (48 to 54 atoms): 683 to 844 s each on 16 vCPUs (AMD EPYC).", "a crystal's single points in VASP, in r²SCAN+rVV10, r²SCAN, PBEsol and the LDA, with Bader's charges by critic2 (12 atoms): 161 s on 8 vCPUs (AMD EPYC).", "a crystal's one-shot HSE06 single point in VASP, after one in r²SCAN+rVV10, 2 runs (12 atoms): 135 to 168 s each on 8 vCPUs (AMD EPYC).", "a crystal's single points in VASP, in r²SCAN+rVV10, r²SCAN, PBEsol and the LDA, with Bader's charges by critic2 (12 atoms): 176 s on 16 vCPUs (AMD EPYC).", "a film's HSE06 single point in VASP, after one in r²SCAN+rVV10 (48 atoms): 2,405 s on 32 vCPUs (Intel Xeon).", "a crystal's HSE06 single point in VASP, after one in r²SCAN+rVV10 (12 atoms): 1,142 s on 32 vCPUs (AMD EPYC).", "a molecule's r²SCAN+rVV10 relaxation in VASP, and its single points in the other functionals (3 atoms): 457 s on 16 vCPUs (AMD EPYC)."]}